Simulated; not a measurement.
{"formula": "La2Co3As4", "space_group": "P-4m2", "property": "electric field gradients and quadrupole couplings", "method": {"name": "r²SCAN", "program": "dft", "known_error": "In our tests on 74 crystals, none a known magnet or with a U, 83 quadrupole couplings lay typically 10% from the measured ones, but small ones can be far off, and in four salts with nearly degenerate d orbitals Fe's Mössbauer splittings were mostly 1.6 to 3 times too large."}, "notes": ["The gradients are for atoms at rest. Vzz is the tensor's principal value of largest size. A coupling is the size of eQVzz/h, for the isotope's tabulated quadrupole moment Q (Stone, IAEA, INDC(NDS)-0833, 2021). A site's number counts its element's sites in the structure's order.", "The gradients are those of the magnetic state, whose order, uneven filling of the orbitals or slight distortion can give a site a gradient or an asymmetry that the structure's symmetry forbids. Where it makes a site's atoms differ, the largest is given. An NQR line leaves out the hyperfine field of that order, which would split it.", "The remaining notes are on the crystal's structure and ground state.", "r²SCAN puts the magnetic metals Cr, Fe and Co too low in energy beside many of their compounds, so one that has been made can seem unstable, most of all where that element is among its competing phases.", "r²SCAN can give a metal moments that are too large, or that the real one lacks, and can choose the wrong order."], "caution": "Some of these results are doubtful; see the notes after them.", "structure": {"cell": {"a": 4.118, "c": 9.863}, "sites": [["La", "2g", 0, 0.5, 0.2615], ["Co", "1a", 0, 0, 0], ["Co", "1b", 0.5, 0.5, 0], ["Co", "1c", 0.5, 0.5, 0.5], ["As", "2g", 0, 0.5, 0.6056], ["As", "2g", 0, 0.5, 0.8872]], "relaxed_in": "r²SCAN", "starting_structure": "a calculated one, made by putting other elements into a structure from the Materials Project or the Crystallography Open Database and relaxing it with the learned potential PET-OMat"}, "values": {"sites": {"La": {"Vzz_1e21_V_per_m2": 2.32, "asymmetry": 0.91, "isotope": "139La", "quadrupole_coupling_size_MHz": 11.6, "highest_NQR_line_MHz": 2.26}, "Co1": {"Vzz_1e21_V_per_m2": -4.39, "asymmetry": 0.0, "isotope": "59Co", "quadrupole_coupling_size_MHz": 44.6, "highest_NQR_line_MHz": 9.56}, "Co2": {"Vzz_1e21_V_per_m2": -3.35, "asymmetry": 0.0, "isotope": "59Co", "quadrupole_coupling_size_MHz": 34.0, "highest_NQR_line_MHz": 7.29}, "Co3": {"Vzz_1e21_V_per_m2": -3.93, "asymmetry": 0.0, "isotope": "59Co", "quadrupole_coupling_size_MHz": 39.9, "highest_NQR_line_MHz": 8.55}, "As1": {"Vzz_1e21_V_per_m2": 17.4, "asymmetry": 0.26, "Vzz_axis": "along c", "isotope": "75As", "quadrupole_coupling_size_MHz": 131, "highest_NQR_line_MHz": 66.3}, "As2": {"Vzz_1e21_V_per_m2": 13.8, "asymmetry": 0.02, "Vzz_axis": "along c", "isotope": "75As", "quadrupole_coupling_size_MHz": 104, "highest_NQR_line_MHz": 52.0}}}, "ground_state": {"method": "r²SCAN", "program": "dft", "energy_above_hull_meV_per_atom": 93, "magnetic_order": "ferrimagnetic", "kind_of_order_is_decided_in_this_method": false}, "notes_on_the_results": {"notes": ["By Löwdin's projections, As1's p orbital along the axis of Vzz holds 1.07 electrons, and the two across it 1.30 each on average; As2's p orbital along the axis of Vzz holds 1.12 electrons, and the two across it 1.30 each on average. These counts move charge from anions to cations, so they compare only between sites with like neighbours, and to about 0.03 electron. In our tests such counts followed large changes of a gradient, but not always those of about 10%.", "At La, Co1, Co2 and Co3, a coarser mesh of k-points may change the gradient by up to a quarter, or by 0.04 × 10²¹ V/m² where it is small.", "Where the asymmetry is near 1, Vzz's sign and axis say little.", "The remaining notes are on the crystal's structure and ground state.", "The magnetic order is undecided, since the lowest states are too close to rank with confidence."]}, "run_times": {"this_property": ["r²SCAN single point with electric field gradients, 2 runs (9 atoms, spin-polarised): 96 s (1,152 k-points) and 2.5 min (2,352 k-points) on 16 vCPUs (AMD EPYC).", "r²SCAN single point (9 atoms, 576 k-points, spin-polarised): 3.1 min on 4 vCPUs (AMD EPYC).", "Together these used 78 vCPU-minutes."]}}